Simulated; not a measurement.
{"series": "Core levels of the products of the adsorption of XeF2 on hydroxylated HfO₂", "what_changes": "its form and face", "about": "These values are gathered from the members' own records, and the series may have further members that aren't given here. A pair of members is compared in the methods that have both. The methods disagree on it if two put it in opposite orders, each by more than any stated margin, and it's otherwise too close to tell if one is within that margin. Signs are counted likewise. A percentage is null where the mean size is within the margin. Agreement between methods doesn't show that they're right.", "quantities": [{"quantity": "Xe 3d5/2 binding energy from the clean face's vacuum level, in eV", "methods_and_checks": ["Plane-wave PAW DFT in VASP 6.6.1, as the difference of total energies with and without a core hole, corrected on a surface for the hole's periodic images. Each functional takes the same structure, which r²SCAN+rVV10 in our DFT code relaxed, mostly from a learned potential's proposal. Each element's binding energies are tied to one measured line, so the functionals' agreement on their size shows little, and it's their changes between members that test them. The runs have a frozen core, and on our test molecules r²SCAN's 2p shifts of Al, Si, P and S were on average 6 to 7% larger than all-electron PySCF's, by up to 0.6 eV, and some metals' were off by as large a share or more. A small shift whose initial- and final-state parts nearly cancel can be off by a larger one. A member with unlike atoms of an element gives the sort that its note names. Unless the quantity names an element, that atom can be of another element from one member to the next, as the one that binds comes first. Outside metals each face has its own zero, its vacuum level, so a change of binding energy between faces includes that of their potentials, and spectra wouldn't show it as it stands. Members can differ in their site and coverage, and their own records have the known errors."], "members": [{"member": "hydroxylated monoclinic HfO₂(-111), with 2.3 terminal OH and 2.3 bridging OH per nm²", "note": "3d5/2 of Xe, bonded to Hf of the surface; its sort is unchecked against measurements", "r²SCAN": 675.69, "HSE06": 675.66, "PBEsol": 675.62}, {"member": "hydroxylated monoclinic HfO₂(001), with 7.6 bridging OH per nm²", "note": "3d5/2 of Xe (which has no bond to the surface); its sort is unchecked against measurements", "r²SCAN": 675.33, "HSE06": 675.32, "PBEsol": 675.27}, {"member": "amorphous HfO₂ with 6.7 OH per nm²", "note": "3d5/2 of Xe (which has no bond to the surface); its sort is unchecked against measurements", "r²SCAN": 674.63, "HSE06": 674.6, "PBEsol": 674.58}], "agreement": {"margin": 0.1, "all methods": {"on_each_member's_sign": {"agree": 3, "disagree": 0}, "on_each_pair's_order": {"agree": 3, "disagree": 0}}, "HSE06 against r²SCAN": {"on_each_member's_sign": {"agree": 3, "disagree": 0}, "on_each_pair's_order": {"agree": 3, "disagree": 0}, "mean_difference": -0.0233, "mean_absolute_difference_as_percent_of_the_mean_size": 0.0, "mean_absolute_difference_in_changes_between_members_as_percent_of_their_mean_size": 1.9}, "PBEsol against r²SCAN": {"on_each_member's_sign": {"agree": 3, "disagree": 0}, "on_each_pair's_order": {"agree": 3, "disagree": 0}, "mean_difference": -0.06, "mean_absolute_difference_as_percent_of_the_mean_size": 0.0, "mean_absolute_difference_in_changes_between_members_as_percent_of_their_mean_size": 1.9}}}, {"quantity": "shift from free XeF2's Xe bonded to 2 F, in eV", "methods_and_checks": ["Plane-wave PAW DFT in VASP 6.6.1, as the difference of total energies with and without a core hole, corrected on a surface for the hole's periodic images. Each functional takes the same structure, which r²SCAN+rVV10 in our DFT code relaxed, mostly from a learned potential's proposal. Each element's binding energies are tied to one measured line, so the functionals' agreement on their size shows little, and it's their changes between members that test them. The runs have a frozen core, and on our test molecules r²SCAN's 2p shifts of Al, Si, P and S were on average 6 to 7% larger than all-electron PySCF's, by up to 0.6 eV, and some metals' were off by as large a share or more. A small shift whose initial- and final-state parts nearly cancel can be off by a larger one. A member with unlike atoms of an element gives the sort that its note names. Unless the quantity names an element, that atom can be of another element from one member to the next, as the one that binds comes first. Outside metals each face has its own zero, its vacuum level, so a change of binding energy between faces includes that of their potentials, and spectra wouldn't show it as it stands. Members can differ in their site and coverage, and their own records have the known errors."], "members": [{"member": "hydroxylated monoclinic HfO₂(-111), with 2.3 terminal OH and 2.3 bridging OH per nm²", "note": "3d5/2 of Xe, bonded to Hf of the surface; counted from free XeF2's Xe bonded to 2 F; its sort is unchecked against measurements", "r²SCAN": -3.93, "HSE06": -4.17, "PBEsol": -3.86}, {"member": "hydroxylated monoclinic HfO₂(001), with 7.6 bridging OH per nm²", "note": "3d5/2 of Xe (which has no bond to the surface); counted from free XeF2's Xe bonded to 2 F; its sort is unchecked against measurements", "r²SCAN": -4.29, "HSE06": -4.51, "PBEsol": -4.21}, {"member": "amorphous HfO₂ with 6.7 OH per nm²", "note": "3d5/2 of Xe (which has no bond to the surface); counted from free XeF2's Xe bonded to 2 F; its sort is unchecked against measurements", "r²SCAN": -4.99, "HSE06": -5.23, "PBEsol": -4.9}], "agreement": {"margin": 0.1, "all methods": {"on_each_member's_sign": {"agree": 3, "disagree": 0}, "on_each_pair's_order": {"agree": 3, "disagree": 0}}, "HSE06 against r²SCAN": {"on_each_member's_sign": {"agree": 3, "disagree": 0}, "on_each_pair's_order": {"agree": 3, "disagree": 0}, "mean_difference": -0.233, "mean_absolute_difference_as_percent_of_the_mean_size": 5.3, "mean_absolute_difference_in_changes_between_members_as_percent_of_their_mean_size": 1.9}, "PBEsol against r²SCAN": {"on_each_member's_sign": {"agree": 3, "disagree": 0}, "on_each_pair's_order": {"agree": 3, "disagree": 0}, "mean_difference": 0.08, "mean_absolute_difference_as_percent_of_the_mean_size": 1.8, "mean_absolute_difference_in_changes_between_members_as_percent_of_their_mean_size": 1.9}}}, {"quantity": "F 1s binding energy from the clean face's vacuum level, in eV", "methods_and_checks": ["Plane-wave PAW DFT in VASP 6.6.1, as the difference of total energies with and without a core hole, corrected on a surface for the hole's periodic images. Each functional takes the same structure, which r²SCAN+rVV10 in our DFT code relaxed, mostly from a learned potential's proposal. Each element's binding energies are tied to one measured line, so the functionals' agreement on their size shows little, and it's their changes between members that test them. The runs have a frozen core, and on our test molecules r²SCAN's 2p shifts of Al, Si, P and S were on average 6 to 7% larger than all-electron PySCF's, by up to 0.6 eV, and some metals' were off by as large a share or more. A small shift whose initial- and final-state parts nearly cancel can be off by a larger one. A member with unlike atoms of an element gives the sort that its note names. Unless the quantity names an element, that atom can be of another element from one member to the next, as the one that binds comes first. Outside metals each face has its own zero, its vacuum level, so a change of binding energy between faces includes that of their potentials, and spectra wouldn't show it as it stands. Members can differ in their site and coverage, and their own records have the known errors."], "members": [{"member": "hydroxylated monoclinic HfO₂(-111), with 2.3 terminal OH and 2.3 bridging OH per nm²", "note": "1s of F, bonded to Hf of the surface; the mean of 1 at 688.70 and 1 at 689.72 in r²SCAN; its sort is unchecked against measurements", "r²SCAN": 689.21, "HSE06": 689.13, "PBEsol": 689.26}, {"member": "hydroxylated monoclinic HfO₂(001), with 7.6 bridging OH per nm²", "note": "1s of F, bonded to 2 Hf of the surface; its sort is unchecked against measurements", "r²SCAN": 690.47, "HSE06": 690.42, "PBEsol": 690.42}, {"member": "amorphous HfO₂ with 6.7 OH per nm²", "note": "1s of F, bonded to 2 Hf of the surface; its sort is unchecked against measurements", "r²SCAN": 688.97, "HSE06": 688.89, "PBEsol": 688.93}], "agreement": {"margin": 0.1, "all methods": {"on_each_member's_sign": {"agree": 3, "disagree": 0}, "on_each_pair's_order": {"agree": 3, "disagree": 0}}, "HSE06 against r²SCAN": {"on_each_member's_sign": {"agree": 3, "disagree": 0}, "on_each_pair's_order": {"agree": 3, "disagree": 0}, "mean_difference": -0.07, "mean_absolute_difference_as_percent_of_the_mean_size": 0.0, "mean_absolute_difference_in_changes_between_members_as_percent_of_their_mean_size": 2.0}, "PBEsol against r²SCAN": {"on_each_member's_sign": {"agree": 3, "disagree": 0}, "on_each_pair's_order": {"agree": 3, "disagree": 0}, "mean_difference": -0.0133, "mean_absolute_difference_as_percent_of_the_mean_size": 0.0, "mean_absolute_difference_in_changes_between_members_as_percent_of_their_mean_size": 6.7}}}, {"quantity": "shift from free XeF2's F bonded to Xe, in eV", "methods_and_checks": ["Plane-wave PAW DFT in VASP 6.6.1, as the difference of total energies with and without a core hole, corrected on a surface for the hole's periodic images. Each functional takes the same structure, which r²SCAN+rVV10 in our DFT code relaxed, mostly from a learned potential's proposal. Each element's binding energies are tied to one measured line, so the functionals' agreement on their size shows little, and it's their changes between members that test them. The runs have a frozen core, and on our test molecules r²SCAN's 2p shifts of Al, Si, P and S were on average 6 to 7% larger than all-electron PySCF's, by up to 0.6 eV, and some metals' were off by as large a share or more. A small shift whose initial- and final-state parts nearly cancel can be off by a larger one. A member with unlike atoms of an element gives the sort that its note names. Unless the quantity names an element, that atom can be of another element from one member to the next, as the one that binds comes first. Outside metals each face has its own zero, its vacuum level, so a change of binding energy between faces includes that of their potentials, and spectra wouldn't show it as it stands. Members can differ in their site and coverage, and their own records have the known errors."], "members": [{"member": "hydroxylated monoclinic HfO₂(-111), with 2.3 terminal OH and 2.3 bridging OH per nm²", "note": "1s of F, bonded to Hf of the surface; the mean of 1 at -2.65 and 1 at -1.62 in r²SCAN; counted from free XeF2's F bonded to Xe; its sort is unchecked against measurements", "r²SCAN": -2.13, "HSE06": -2.09, "PBEsol": -2.21}, {"member": "hydroxylated monoclinic HfO₂(001), with 7.6 bridging OH per nm²", "note": "1s of F, bonded to 2 Hf of the surface; counted from free XeF2's F bonded to Xe; its sort is unchecked against measurements", "r²SCAN": -0.88, "HSE06": -0.8, "PBEsol": -1.04}, {"member": "amorphous HfO₂ with 6.7 OH per nm²", "note": "1s of F, bonded to 2 Hf of the surface; counted from free XeF2's F bonded to Xe; its sort is unchecked against measurements", "r²SCAN": -2.37, "HSE06": -2.33, "PBEsol": -2.53}], "agreement": {"margin": 0.1, "all methods": {"on_each_member's_sign": {"agree": 3, "disagree": 0}, "on_each_pair's_order": {"agree": 3, "disagree": 0}}, "HSE06 against r²SCAN": {"on_each_member's_sign": {"agree": 3, "disagree": 0}, "on_each_pair's_order": {"agree": 3, "disagree": 0}, "mean_difference": 0.0533, "mean_absolute_difference_as_percent_of_the_mean_size": 3.0, "mean_absolute_difference_in_changes_between_members_as_percent_of_their_mean_size": 2.7}, "PBEsol against r²SCAN": {"on_each_member's_sign": {"agree": 3, "disagree": 0}, "on_each_pair's_order": {"agree": 3, "disagree": 0}, "mean_difference": -0.133, "mean_absolute_difference_as_percent_of_the_mean_size": 7.4, "mean_absolute_difference_in_changes_between_members_as_percent_of_their_mean_size": 5.4}}}, {"quantity": "shift from the substrate's own line, of a surface atom that the species has changed, in eV", "methods_and_checks": ["Plane-wave PAW DFT in VASP 6.6.1, as the difference of total energies with and without a core hole, corrected on a surface for the hole's periodic images. Each functional takes the same structure, which r²SCAN+rVV10 in our DFT code relaxed, mostly from a learned potential's proposal. Each element's binding energies are tied to one measured line, so the functionals' agreement on their size shows little, and it's their changes between members that test them. The runs have a frozen core, and on our test molecules r²SCAN's 2p shifts of Al, Si, P and S were on average 6 to 7% larger than all-electron PySCF's, by up to 0.6 eV, and some metals' were off by as large a share or more. A small shift whose initial- and final-state parts nearly cancel can be off by a larger one. A member with unlike atoms of an element gives the sort that its note names. Unless the quantity names an element, that atom can be of another element from one member to the next, as the one that binds comes first. Outside metals each face has its own zero, its vacuum level, so a change of binding energy between faces includes that of their potentials, and spectra wouldn't show it as it stands. Members can differ in their site and coverage, and their own records have the known errors."], "members": [{"member": "hydroxylated monoclinic HfO₂(-111), with 2.3 terminal OH and 2.3 bridging OH per nm²", "note": "4f7/2 of surface Hf bonded to 6 O, and to F of the species; its sort is unchecked against measurements", "r²SCAN": 0.03, "HSE06": 0.03, "PBEsol": 0.03}, {"member": "hydroxylated monoclinic HfO₂(001), with 7.6 bridging OH per nm²", "note": "4f7/2 of surface Hf bonded to 5 O, and to F of the species; its sort is unchecked against measurements", "r²SCAN": 0.47, "HSE06": 0.5, "PBEsol": 0.46}, {"member": "amorphous HfO₂ with 6.7 OH per nm²", "note": "4f7/2 of surface Hf bonded to 6 O, and to F of the species; its sort is unchecked against measurements", "r²SCAN": 0.19, "HSE06": 0.2, "PBEsol": 0.17}], "agreement": {"margin": 0.1, "all methods": {"on_each_member's_sign": {"agree": 2, "disagree": 0, "too_close_to_tell": 1}, "on_each_pair's_order": {"agree": 3, "disagree": 0}}, "HSE06 against r²SCAN": {"on_each_member's_sign": {"agree": 2, "disagree": 0, "too_close_to_tell": 1}, "on_each_pair's_order": {"agree": 3, "disagree": 0}, "mean_difference": 0.0133, "mean_absolute_difference_as_percent_of_the_mean_size": 5.8, "mean_absolute_difference_in_changes_between_members_as_percent_of_their_mean_size": 6.8}, "PBEsol against r²SCAN": {"on_each_member's_sign": {"agree": 2, "disagree": 0, "too_close_to_tell": 1}, "on_each_pair's_order": {"agree": 3, "disagree": 0}, "mean_difference": -0.01, "mean_absolute_difference_as_percent_of_the_mean_size": 4.3, "mean_absolute_difference_in_changes_between_members_as_percent_of_their_mean_size": 4.5}}}]}